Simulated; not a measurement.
{"subject": "Diffusion of one Os adatom on bare InP(110)", "series": ["Adatoms on bare InP(110), in which the adatom changes", "Os adatoms on bare faces of compounds and semiconductors, in which the substrate changes"], "substrate": "The cell has In₃₀P₃₀ and one adatom, in 12.49 × 11.77 Å at 90°, and is 24.3 Å high. The slab was cut from the bulk crystal, with 5 atomic layers and a bare, relaxed back. The lowest 2 are held. Its lattice constants are r²SCAN+rVV10's. The clean slab was relaxed in each semilocal method, also from one random shake, which found nothing lower by over 0.02 eV.", "method": {"r²SCAN+rVV10": "Plane-wave PAW in the DFT code, with a cutoff of 570 eV (the middle of a smooth one), 2 × 2 k-points shifted off Γ, Gaussian smearing of 0.01 eV extrapolated to zero, and a dipole correction. Spin is collinear, with a free moment. Each site and saddle is converged to 0.03 eV/Å on DFT's own forces, and each saddle's DFT curvature along its path is negative or nearly zero, unless a doubt says otherwise. Forces had an SCF tolerance of 1e-6 eV an atom, which is looser than the default. Each energy had the default, and the program's search for lower electronic states.", "rev-vdW-DF2": "Converged in the same way in the same cell, with a cutoff of 420 eV. r²SCAN+rVV10's points didn't give its barriers, so it had a search of its own, from those paths.", "PBEsol": "Converged in the same way in the same cell, with a cutoff of 420 eV. r²SCAN+rVV10's points didn't give its barriers, so it had a search of its own, from those paths.", "HSE06+D3(BJ)": "Single points on r²SCAN+rVV10's structures, at 420 eV, with the search for lower electronic states. D3 has its published weights, under which its coefficients can jump along a path, so the barriers are HSE06's without it. Only each route's highest saddle was repeated.", "search": "The learned potential PET-MAD-S v1.6.0 and then PET-OMat-S v1.0.0, corrected to this case's 35 r²SCAN+rVV10 points, proposed the structures. From 17 unlike places it found 1 site and traced 2 paths between sites. Exchange with the surface's atoms isn't covered. Every energy here is DFT's, but which sites a saddle joins, and the stability of each point in other directions, rest on that corrected potential. One more round let routes stop at minima beneath the surface that lie above the lowest site, and gave no clearly lower route on the corrected potential.", "left_out": "The energies have no zero-point or thermal part, and no spin–orbit coupling. The cell is neutral, and the surface has no defects but those named."}, "known_errors": ["Against 87 measured barriers on flat faces, mostly of metals, r²SCAN+rVV10's median error is 26% (0.08 eV), more often too high than too low, which misses our mark of 20%. Between cases that share an adatom or a substrate and differ by over 0.1 eV, it has the right order in 169 of 186 pairs, with a mean error of 47% of the mean difference. The measurements have errors too, and those of different laboratories sometimes differ severalfold. Only 9 of them aren't on metals (Ge(001), Si(001), TiO2(110), graphene), and there the median error is 31% (0.09 eV), or 26% in PBEsol.", "Against 26 measured adsorption energies of metal atoms, nearly all on metals, r²SCAN+rVV10's median error is 26% (0.53 eV; always guessing the measured median gives 15%), and it binds too strongly in 21. That misses our mark of 10%.", "A harder search from other starts, begun on another potential, was made for 19 random cases of this sort (4 slower ones, on the less symmetric faces above all, had not ended, and may do worse). It changed 1 of 18 barriers by over 0.03 eV (+0.12 eV), and 3 more had a value in only one of the searches. Rearranged structures are only met by chance, and it met one over 0.1 eV below the usual search's lowest in 4 of those cases. In one its lowest site was 0.1 eV (3%) lower.", "Thicker or wider slabs of this sort weren't tried with an adatom."], "meanings": "An adsorption energy is from the clean slab and the free atom, and is negative where the atom binds. A barrier for hopping is the highest saddle on the lowest route that was found from the adatom's lowest site to a copy of it, less that site's energy. A structure counts as rearranged, and not as a site, if an atom of the slab has left its place, or if the adatom lies over 2 Å below where it would touch the slab from above (by covalent radii).", "doubts": ["Some of these results are doubtful; see the notes after them."], "energies_eV": {"barrier for hopping, in the easiest direction": {"r²SCAN+rVV10": 1.185, "rev-vdW-DF2": 1.093, "HSE06": 1.04}, "adsorption energy": {"r²SCAN+rVV10": -3.944, "rev-vdW-DF2": -4.522, "PBEsol": -4.976, "HSE06+D3(BJ)": -3.532}, "adsorption energy in the rearranged structure": {"r²SCAN+rVV10": -5.18}}, "not_found": ["PBEsol has no barrier for hopping in the easiest direction, as the paths that were tried lead down into a rearranged structure."], "agreement_between_methods": ["The barrier for hopping spans 0.145 eV among these 3 methods, or 13% of their mean size.", "The adsorption energy spans 1.444 eV among these 4 methods, or 34% of their mean size.", "The separate search in rev-vdW-DF2 found the directions unlike, with a barrier of 1.580 eV in any but the easiest.", "They agree on the sign of each energy that more than one of them gives."], "routes_in_r²SCAN+rVV10": {"barrier for hopping, in the easiest direction": "Routes of this height span the whole plane. On the corrected potential one of them has 1 move, of 4.2 Å, and advances by (-4.2, 0.0) Å."}, "sites_and_saddles_in_r²SCAN+rVV10": {"lowest site": {"nearest_neighbours_A": "2 P at 2.19, 1 In at 2.45", "height_over_the_clean_slab's_outermost_atom_A": 0.86, "most_displaced_atom_of_the_slab": "In, by 1.23 Å, with its neighbours 1 P at 2.45, 1 Os at 2.45 Å", "adatom's_Bader_charge_e": -0.25, "adatom's_Hirshfeld_moment_muB": 0.0, "highest_filled_and_lowest_empty_level_at_the_sampled_k_points_from_the_vacuum_eV": {"r²SCAN+rVV10": [-4.86, -4.02], "HSE06+D3(BJ)": [-5.04, -3.77]}, "atoms_around_the_adatom_A": "Os 0.00 0.00 0.00; P -1.99 0.40 -0.82; P 1.99 0.40 -0.82; In 0.00 -2.17 -1.13; In -2.07 1.56 -3.10; In 2.07 1.56 -3.10"}, "saddle of the hop": {"energy_over_the_lowest_site_eV": 1.185, "nearest_neighbours_A": "1 P at 2.16, 1 In at 2.53", "height_over_the_clean_slab's_outermost_atom_A": 1.18, "most_displaced_atom_of_the_slab": "P, by 0.81 Å", "adatom's_Bader_charge_e": -0.24, "adatom's_Hirshfeld_moment_muB": 1.83, "cell's_moment_muB": 2.0, "highest_filled_and_lowest_empty_level_at_the_sampled_k_points_from_the_vacuum_eV": {"r²SCAN+rVV10": [-4.83, -3.86], "HSE06+D3(BJ)": [-5.03, -3.53]}, "adatom's_rough_share_of_the_motion_along_the_path": 0.8, "atoms_around_the_adatom_A": "Os 0.00 0.00 0.00; P 1.50 1.16 -1.04; In -1.23 -1.33 -1.76; P -2.99 0.42 -1.14; In 3.14 -0.70 -1.65; In 1.13 1.82 -3.50"}, "rearranged structure": {"energy_over_the_lowest_site_eV": -1.236, "nearest_neighbours_A": "1 P at 2.06, 1 P at 2.41, 1 P at 2.53, 1 In at 2.66, 1 In at 2.76", "height_over_the_clean_slab's_outermost_atom_A": -0.14, "most_displaced_atom_of_the_slab": "P, by 3.31 Å, with its neighbours 1 Os at 2.06 Å", "adatom's_Bader_charge_e": -0.49, "adatom's_Hirshfeld_moment_muB": 0.0, "highest_filled_and_lowest_empty_level_at_the_sampled_k_points_from_the_vacuum_eV": {"r²SCAN+rVV10": [-4.97, -3.83]}, "atoms_around_the_adatom_A": "Os 0.00 0.00 0.00; P -0.78 0.52 1.83; P 0.27 -2.39 -0.14; P -1.58 -0.01 -1.98; In 2.36 1.21 -0.06; In -1.34 2.36 -0.52; In 0.39 -1.54 -2.59; P 2.39 -0.01 -2.35"}}, "in_the_other_searches": {"rev-vdW-DF2": {"lowest site": {"nearest_neighbours_A": "2 P at 2.19, 1 In at 2.48", "size_of_the_adatom's_moment_muB": 0.0}, "saddle of the easiest hop": {"nearest_neighbours_A": "1 P at 2.10, 1 In at 2.54, 1 In at 2.76", "size_of_the_adatom's_moment_muB": 0.0}}, "PBEsol": {"lowest site": {"nearest_neighbours_A": "2 P at 2.18, 1 In at 2.45", "size_of_the_adatom's_moment_muB": 0.0}}}, "clean_surface": {"band_edges_on_a_Γ_centred_2x2_mesh_from_the_vacuum_eV": {"r²SCAN+rVV10": [-5.41, -4.07], "HSE06+D3(BJ)": [-5.6, -3.91]}, "the_same_at_the_k_points_of_the_adatom's_runs,_which_can_miss_the_edges": {"r²SCAN+rVV10": [-5.66, -3.79], "HSE06+D3(BJ)": [-5.86, -3.61]}}, "free_atom": {"moment_muB": {"r²SCAN+rVV10": 4.0, "rev-vdW-DF2": 4.0, "PBEsol": 4.0, "HSE06+D3(BJ)": 4.0}}, "notes_on_the_results": {"doubts": ["r²SCAN+rVV10 converged on a lower minimum than the one given, which the search's last paths don't include, so it may have missed a lower site.", "rev-vdW-DF2 converged on a lower minimum than the one given, which the search's last paths don't include, so it may have missed a lower site.", "The search met a structure in which the atom has gone beneath the surface, or displaced or reacted with its atoms, and which is 1.24 eV lower in r²SCAN+rVV10, 2.23 eV lower in rev-vdW-DF2 and 1.27 eV lower in PBEsol. So any barriers are those of a metastable adatom, and the barrier to that structure, which wasn't calculated, may be lower.", "In r²SCAN+rVV10 and rev-vdW-DF2 a path between sites that is lower than the hop leads down into a rearranged structure, on the corrected potential. It wasn't counted as a hop, so the atom may well sink or react before it hops, and no rates are given.", "In r²SCAN+rVV10 and HSE06+D3(BJ) the spin differs between a site and its saddle. The barrier assumes that it changes freely, and a crossing of the two states elsewhere on the path could lie higher.", "In r²SCAN+rVV10, rev-vdW-DF2 and HSE06+D3(BJ) the spin differs between a site and its saddle. The barrier assumes that it changes freely, and a crossing of the two states elsewhere on the path could lie higher."]}, "run_times": ["r²SCAN+rVV10 relaxation of a clean slab (60 atoms): 77 s on 16 vCPUs (AMD EPYC).", "search for sites and paths on the learned potential PET-MAD-S v1.6.0 (61 atoms): 379 s on 8 vCPUs (AMD EPYC).", "r²SCAN+rVV10 single points that steer the search in the DFT code, 6 runs (61 atoms): 19 to 25 s each on one H100.", "search for sites and paths on the learned potential PET-OMat-S v1.0.0, corrected to the DFT points so far, 17 runs (61 atoms): 131 to 979 s each on 8 vCPUs (AMD EPYC, Intel Xeon).", "r²SCAN+rVV10 points that settle a minimum, and its search for lower states, in the DFT code, 3 runs (61 atoms): 46 to 88 s each on one H100.", "r²SCAN+rVV10 points that settle a saddle, and its search for lower states, in the DFT code (61 atoms): 43 s on one H100.", "r²SCAN+rVV10 single point of a clean slab, with the search for lower states, in the DFT code (60 atoms): 81 s on 16 vCPUs (AMD EPYC).", "r²SCAN+rVV10 states of a free atom in the DFT code (1 atoms): 363 s on 8 vCPUs (AMD EPYC).", "r²SCAN+rVV10 single point of a clean slab, for its band edges, in the DFT code (60 atoms): 9 s on one H200.", "r²SCAN+rVV10 single points for the adatom's vibrations in the DFT code, 2 runs (61 atoms): 17 to 37 s each on one H100.", "rev-vdW-DF2 relaxation of a clean slab, 2 runs (60 atoms): 17 to 62 s each on 16 vCPUs (AMD EPYC).", "rev-vdW-DF2 single point of a clean slab, with the search for lower states, in the DFT code (60 atoms): 73 s on 16 vCPUs (AMD EPYC).", "rev-vdW-DF2 states of a free atom in the DFT code (1 atoms): 43 s on 8 vCPUs (AMD EPYC).", "rev-vdW-DF2 points that settle a minimum, and its search for lower states, in the DFT code, 4 runs (61 atoms): 29 to 50 s each on one H100.", "rev-vdW-DF2 points that settle a saddle, and its search for lower states, in the DFT code, 5 runs (61 atoms): 41 to 73 s each on one H100.", "rev-vdW-DF2 single points that steer the search in the DFT code, 8 runs (61 atoms): 11 to 22 s each on one H100.", "PBEsol relaxation of a clean slab, 2 runs (60 atoms): 11 to 44 s each on 16 vCPUs (AMD EPYC).", "PBEsol single point of a clean slab, with the search for lower states, in the DFT code (60 atoms): 38 s on 16 vCPUs (AMD EPYC).", "PBEsol states of a free atom in the DFT code (1 atoms): 23 s on 8 vCPUs (AMD EPYC).", "PBEsol points that settle a minimum, and its search for lower states, in the DFT code, 3 runs (61 atoms): 30 to 64 s each on one H100.", "PBEsol points that settle a saddle, and its search for lower states, in the DFT code, 4 runs (61 atoms): 21 to 42 s each on one H100.", "PBEsol single points that steer the search in the DFT code, 3 runs (61 atoms): 14 to 17 s each on one H100.", "HSE06+D3(BJ) single point of a clean slab, with the search for lower states, in the DFT code (60 atoms): 29 s on one H200.", "HSE06+D3(BJ) states of a free atom in the DFT code (1 atoms): 183 s on 8 vCPUs (Intel Xeon).", "HSE06+D3(BJ) single point of a clean slab, for its band edges, in the DFT code (60 atoms): 9 s on one H200.", "HSE06+D3(BJ) single points, with the search for lower states, in the DFT code (61 atoms): 64 s on one H100."]}